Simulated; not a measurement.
{"material": "amorphous Hf₆₂La₃₀Ta₈ oxide", "nominal_atomic_percent": {"Hf": 21.45, "La": 10.38, "O": 65.4, "Ta": 2.77}, "how_its_cells_were_made": "The learned potential PET-MAD-S 1.6 cooled 6 melts of about 102 atoms (starting temperature 4400 to 4500 K) at 97 to 99 K/ps, with its pressure corrected to DFT's, to 45% of their starting temperature, and then to 300 K in a few ps. VASP, in r²SCAN+rVV10 without spin, then relaxed each glass's atoms and volume at 0 K. Springs kept the hot anions from pairing. So fast a quench leaves more disorder than a real glass has, and the composition may really crystallise or unmix.", "cell": "Number 1 of 6. One cell's values scatter about the glass's.", "atoms_in_the_cell": {"Hf": 22, "La": 11, "O": 68, "Ta": 3}, "structure": {"method": "A learned potential's quench, last relaxed in r²SCAN+rVV10 by our DFT code.", "cubic_cell_side_angstrom": 11.247, "positions_angstrom": {"Hf": [[7.84, 4.99, 4.96], [7.28, 4.89, 9.14], [5.34, 6.37, 3.0], [4.54, 10.69, 7.2], [2.07, 1.57, 7.61], [10.95, 5.66, 4.44], [8.48, 6.55, 1.89], [10.11, 4.56, 7.72], [1.14, 3.31, 10.09], [4.99, 2.47, 9.5], [1.27, 10.49, 9.68], [6.52, 7.64, 10.96], [0.26, 7.95, 7.0], [10.26, 3.56, 1.31], [0.32, 0.67, 1.49], [4.77, 2.25, 4.73], [8.77, 1.94, 10.03], [6.21, 4.0, 1.09], [7.74, 0.54, 6.67], [3.23, 7.67, 5.19], [6.08, 10.76, 10.03], [9.58, 9.89, 8.66]], "La": [[7.1, 8.1, 7.23], [3.51, 1.73, 1.41], [2.18, 11.01, 4.56], [3.39, 8.96, 0.87], [8.76, 10.04, 0.76], [7.77, 1.7, 3.13], [10.85, 2.19, 4.6], [5.78, 9.8, 3.89], [10.8, 6.89, 10.43], [3.66, 7.37, 8.9], [9.14, 9.49, 4.49]], "O": [[0.83, 3.49, 7.96], [5.82, 3.99, 5.25], [9.91, 5.51, 0.95], [4.3, 5.92, 4.75], [4.67, 5.21, 1.71], [6.93, 5.63, 6.8], [8.99, 0.64, 5.13], [10.94, 4.11, 3.14], [11.15, 10.35, 2.79], [1.2, 5.2, 10.37], [10.06, 0.82, 0.05], [7.03, 5.55, 0.02], [7.72, 9.44, 9.56], [9.15, 5.63, 9.12], [7.17, 8.14, 4.79], [3.08, 3.54, 5.86], [10.31, 3.32, 10.34], [6.34, 6.76, 9.11], [1.09, 8.28, 1.02], [2.25, 8.15, 6.93], [4.63, 3.28, 0.05], [8.58, 7.73, 0.14], [0.87, 1.21, 9.23], [2.35, 8.85, 10.01], [0.96, 1.02, 6.08], [1.91, 8.76, 3.88], [5.87, 0.86, 8.29], [3.76, 1.11, 6.22], [8.64, 3.3, 4.72], [10.87, 7.96, 5.12], [7.75, 10.59, 2.84], [4.84, 7.18, 6.72], [6.96, 3.14, 10.21], [4.18, 0.57, 3.49], [7.03, 5.16, 2.96], [10.71, 9.64, 10.37], [3.33, 5.37, 7.65], [5.89, 9.56, 0.37], [9.44, 5.59, 6.17], [3.05, 2.74, 9.09], [9.12, 6.13, 3.78], [8.57, 3.33, 8.12], [4.5, 7.37, 11.08], [0.49, 6.06, 7.78], [8.87, 0.66, 8.46], [3.95, 9.61, 5.56], [5.12, 9.41, 8.66], [5.51, 2.67, 2.69], [1.68, 6.13, 5.37], [4.61, 0.74, 10.69], [0.28, 9.85, 7.88], [8.23, 3.24, 1.3], [1.9, 11.1, 0.42], [6.35, 10.36, 6.27], [9.79, 7.96, 8.16], [7.5, 0.61, 10.94], [5.49, 4.06, 8.19], [1.56, 1.33, 2.99], [1.0, 2.62, 0.76], [4.27, 8.1, 3.24], [0.68, 6.51, 2.95], [10.08, 1.75, 2.45], [2.8, 11.04, 8.25], [6.64, 7.52, 1.87], [8.71, 9.94, 6.8], [9.7, 8.22, 2.4], [0.14, 4.13, 5.77], [6.42, 1.4, 5.21]], "Ta": [[1.83, 4.72, 6.67], [5.05, 5.21, 6.56], [0.42, 8.31, 2.71]]}}, "density": {"method": "The volume that VASP's r²SCAN+rVV10 gave after the learned potential's quench.", "known_error": "It was 4% from the measured density (root mean square) in 45 oxide glasses and dense films.", "g_per_cm3": 8.27}, "thermal_conductivity": {"method": "Calculated by the harmonic theory of Allen and Feldman, in r²SCAN+rVV10 without spin, by our plane-wave PAW DFT code. That relaxed the cell's atoms again at its volume, to 0.003 eV/Å, and found its force constants by perturbation theory, at 500 eV and Γ. They were interpolated to 4×4×4 wavevectors, with the long-ranged forces of the Born charges. A mode's diffusivity sums its couplings to the others by the heat flux, and we gave that sum's delta function a Gaussian's standard deviation of 0.99 meV, which is four spacings of the lower half of the modes. The modes have Bose–Einstein statistics, and the structure is frozen at every temperature. Anharmonicity, the long free paths of sound waves, any electrons' heat and a film's interfaces are left out.", "known_error": "It usually reads low, and it failed its check on films. For about 55 bulk oxide glasses at room temperature, it gave a median 0.8 of the measured value, and 0.65 to 1.1 for eight in ten. About a quarter of those were measured as diffusivities, which we multiplied by our own heat capacities. For 19 oxide and nitride films the median was 0.8 too, but that range was 0.5 to 1.6, and it predicted the changes between one laboratory's films no better than assuming none. In–Zn and In–Ga–Zn oxides read 0.45 to 0.75, and no oxide of Hf or Zr could be checked. Other temperatures are nearly unchecked, and the cold values can be much lower still, as Si₃N₄'s was at 100 K.", "cautions": ["Some of these results are doubtful; see the notes after them."], "at_300_k_w_per_m_k": 0.79, "along_x_y_and_z_at_300_k_w_per_m_k": [0.816, 0.785, 0.769], "by_temperature_w_per_m_k": {"100 K": 0.412, "150 K": 0.557, "200 K": 0.663, "250 K": 0.738, "300 K": 0.79, "400 K": 0.853, "500 K": 0.888, "600 K": 0.908}, "notes_on_the_results": {"cautions": ["In this cell, some interpolated modes away from Γ are imaginary, and are left out."]}}, "dielectric_response": {"method": "Perturbation theory in r²SCAN+rVV10 by our DFT code, on a shifted 2×2×2 mesh, with the ions' part from the harmonic modes at Γ. One soft mode can dominate that part in a cell.", "known_error": "These weren't themselves checked against measurements. In 356 oxide cells both constants were a median 2% above those of a method in VASP, whose static constant erred by about 25% against measured oxides. That one was 1.6 to 1.8 times too high for five of nine films with much La or Zr, and only 0.4 to 0.6 of the four highest measured constants, those of Nb₂O₅, SrTa₂O₆, LaLuO₃ and a bismuth borate.", "electronic_dielectric_constant": 4.34, "static_dielectric_constant": 25.2, "mean_born_charges_e": {"Hf": 4.94, "La": 4.2, "O": -2.53, "Ta": 5.8}}, "run_times": ["r²SCAN+rVV10 relaxation, perturbation theory with a field and Allen–Feldman sums in our DFT code (104 atoms): 949 s on 16 vCPUs (AMD EPYC)."]}